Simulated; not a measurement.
{"material": "amorphous Zr₀.₇Nb₀.₃O₁.₃₁N₀.₅₆ on 4H-SiC", "family": "amorphous insulators on GaN and silicon carbide", "design": {"channel": "4H-SiC", "host": "Zr", "guest": "Nb", "share": 0.3, "nitrogen": 0.3}, "what": "one cell of amorphous Zr₀.₇Nb₀.₃O₁.₃₁N₀.₅₆", "formula": "Nb11Zr26N21O48", "method": "Quenched from the melt with the learned potential PET-MAD, which also gave the vibrations, and relaxed with its cell in r²SCAN (our DFT code). The gap with vibrations is from one snapshot, so its difference from the gap at rest is noisy. A gap is at Γ. It passes over one filled level for every 20 anions, and up to as many empty ones that are spread over fewer than ten atoms. The optical permittivity is from r²SCAN in VASP.", "check_against_measurements": {"summary": "Barriers for holes were compared with 18 photoemission values from three groups, mostly of simple oxides on GaN. A change of insulator within one group's values was 0.63 eV off, against 1.03 eV for predicting no change, but among the metal oxides alone it was hardly better than predicting no change. Barriers for electrons failed the same check (1.6 eV off, no better than no change), and oxynitrides, the interface's own dipole and the other properties are unchecked.", "properties": {"barrier for holes": {"bar": "missed, with an error in a change of 0.63 eV, where 0.5 was allowed and predicting no change gives 1.03", "least_change_taken_as_resolved": "0.65 eV"}}, "failed": {"barrier for electrons": "an error in a change of 1.63 eV, against a bar of 0.50 and 1.60 for predicting no change"}}, "known_limit": "Against 12 measured cases on GaN and SiC, ten of this method's conduction edges were within about 0.8 eV, as often high as low. MgO's was about 3 eV too low, and that of an oxide of Al and Ti 1.5 eV too high. So a change in the barrier for electrons between insulators was no better than predicting none.", "caveats": ["By our own rule, a cell is partly crystallised if its cations' strongest Bragg peak is over half a perfect crystal's. Glassy ones have 0.15 to 0.4 of it, and some lie between.", "The hybrid's gaps of these glasses can miss those of real films by about 2 eV either way. Silica's is 9.9 eV against a measured 8.9 (Afanas'ev and Stesmans, 2000), and MgO's barriers on GaN are 2.3 eV for holes and 0.1 for electrons, against a measured 1.2 and 2.8 (Supardan and colleagues, 2019)."], "quench_ps": 13.8, "partly_crystallised": false, "density_g_cm3": 5.363, "optical_permittivity_zz": 5.967, "gap_ev": {"r2scan": 2.603, "hse06": 3.415, "dielectric_dependent_pbe0": 3.534, "dielectric_dependent_pbe0_with_vibrations": 3.385}, "cations": {"Nb": {"anions_around": 5.455, "median_bond_angstrom": 1.999}, "Zr": {"anions_around": 6.346, "median_bond_angstrom": 2.176}}, "largest_force_left_ev_angstrom": 0.05, "structure_from_learned_potential": {"lattice_angstrom": [[11.136, 0.0, 0.0], [0.0, 11.136, 0.0], [0.0, 0.0, 11.136]], "sites_fractional": [["O", 0.4371, 0.2713, 0.2959], ["O", 0.613, 0.2305, 0.9995], ["O", 0.301, 0.0717, 0.2777], ["O", 0.8758, 0.5909, 0.9711], ["O", 0.2728, 0.3459, 0.9996], ["O", 0.1482, 0.8988, 0.3707], ["Zr", 0.8353, 0.0589, 0.5207], ["Zr", 0.6824, 0.5211, 0.444], ["Zr", 0.3885, 0.6871, 0.3202], ["Nb", 0.2081, 0.6829, 0.8231], ["Nb", 0.4928, 0.7094, 0.6129], ["Nb", 0.2246, 0.514, 0.6034], ["Zr", 0.833, 0.3136, 0.249], ["N", 0.6617, 0.3815, 0.3125], ["O", 0.7589, 0.4483, 0.5924], ["O", 0.3421, 0.6793, 0.9523], ["Zr", 0.2845, 0.2502, 0.1866], ["N", 0.4473, 0.8739, 0.6753], ["O", 0.8745, 0.2314, 0.6022], ["Zr", 0.2107, 0.8349, 0.5371], ["O", 0.7001, 0.9898, 0.0374], ["O", 0.0079, 0.4413, 0.1706], ["Zr", 0.5998, 0.1989, 0.3859], ["Nb", 0.5657, 0.972, 0.5887], ["O", 0.6077, 0.8049, 0.5338], ["O", 0.3325, 0.1952, 0.8147], ["N", 0.8663, 0.1675, 0.1048], ["O", 0.3042, 0.3724, 0.525], ["O", 0.5841, 0.0722, 0.2135], ["Zr", 0.6253, 0.4959, 0.1559], ["Zr", 0.805, 0.2759, 0.9568], ["Zr", 0.9559, 0.6122, 0.6053], ["O", 0.3985, 0.1669, 0.0576], ["Zr", 0.106, 0.4497, 0.3305], ["O", 0.0588, 0.7416, 0.5504], ["O", 0.6668, 0.1477, 0.5638], ["N", 0.2966, 0.6774, 0.6555], ["O", 0.7204, 0.9635, 0.6791], ["Zr", 0.7122, 0.5933, 0.8512], ["O", 0.6405, 0.6343, 0.026], ["O", 0.7641, 0.1679, 0.8181], ["N", 0.9833, 0.7009, 0.2969], ["Zr", 0.9231, 0.7662, 0.9111], ["Zr", 0.3992, 0.2781, 0.6519], ["O", 0.1143, 0.103, 0.8739], ["O", 0.7704, 0.8347, 0.1854], ["N", 0.9137, 0.9615, 0.8997], ["Nb", 0.3064, 0.837, 0.0431], ["N", 0.2593, 0.732, 0.184], ["N", 0.4848, 0.4598, 0.0151], ["Nb", 0.746, 0.9695, 0.8544], ["N", 0.0707, 0.4756, 0.5266], ["O", 0.5383, 0.0281, 0.8685], ["Zr", 0.0314, 0.2766, 0.5217], ["N", 0.5023, 0.5845, 0.4744], ["O", 0.3655, 0.829, 0.4307], ["O", 0.858, 0.6546, 0.7548], ["N", 0.9923, 0.3363, 0.9226], ["N", 0.9874, 0.9738, 0.2063], ["N", 0.5363, 0.0199, 0.4279], ["Zr", 0.4437, 0.9592, 0.2915], ["N", 0.4564, 0.9124, 0.0753], ["N", 0.2038, 0.9737, 0.6566], ["O", 0.5291, 0.3279, 0.513], ["O", 0.8128, 0.9177, 0.3979], ["O", 0.93, 0.3784, 0.3818], ["Zr", 0.4151, 0.426, 0.389], ["Zr", 0.1626, 0.2902, 0.8406], ["Zr", 0.7157, 0.2974, 0.6785], ["Zr", 0.1161, 0.0762, 0.3151], ["N", 0.1519, 0.5579, 0.9539], ["O", 0.2804, 0.8693, 0.8699], ["Nb", 0.8222, 0.7405, 0.337], ["Zr", 0.6314, 0.8034, 0.0817], ["O", 0.2902, 0.4161, 0.7455], ["Nb", 0.5403, 0.0744, 0.0358], ["O", 0.1839, 0.9434, 0.0788], ["Nb", 0.0064, 0.4862, 0.0065], ["O", 0.77, 0.402, 0.091], ["N", 0.7809, 0.1578, 0.3468], ["O", 0.7433, 0.4138, 0.836], ["Nb", 0.065, 0.9705, 0.7622], ["O", 0.5371, 0.319, 0.7589], ["O", 0.9508, 0.985, 0.649], ["Zr", 0.7995, 0.0229, 0.2191], ["N", 0.7278, 0.8036, 0.8952], ["N", 0.0754, 0.7948, 0.8045], ["O", 0.0227, 0.7669, 0.0603], ["O", 0.8141, 0.6578, 0.4931], ["O", 0.4372, 0.1025, 0.6302], ["O", 0.1291, 0.256, 0.6703], ["O", 0.2596, 0.4322, 0.2177], ["Zr", 0.0191, 0.068, 0.0436], ["O", 0.5232, 0.7885, 0.2484], ["O", 0.128, 0.1716, 0.1406], ["O", 0.2641, 0.5642, 0.4148], ["Zr", 0.4562, 0.3088, 0.9302], ["Zr", 0.3205, 0.524, 0.0622], ["Nb", 0.0817, 0.8104, 0.2141], ["N", 0.7173, 0.6178, 0.279], ["N", 0.1482, 0.2725, 0.3566], ["O", 0.0054, 0.1025, 0.4554], ["O", 0.4547, 0.5395, 0.2324], ["O", 0.5757, 0.6322, 0.7356], ["O", 0.1055, 0.5678, 0.728], ["Zr", 0.3567, 0.005, 0.7702]]}, "structure_after_r2scan": {"lattice_angstrom": [[11.063, 0.25, -0.034], [0.25, 11.108, -0.041], [-0.034, -0.041, 11.235]], "sites_fractional": [["O", 0.4314, 0.2702, 0.3013], ["O", 0.6077, 0.2282, 0.9958], ["O", 0.2985, 0.0753, 0.2834], ["O", 0.8702, 0.5932, 0.9779], ["O", 0.2647, 0.3511, 0.9944], ["O", 0.1507, 0.8983, 0.3705], ["Zr", 0.8456, 0.0564, 0.5167], ["Zr", 0.7101, 0.5112, 0.4363], ["Zr", 0.3923, 0.6839, 0.3208], ["Nb", 0.213, 0.6778, 0.8199], ["Nb", 0.5, 0.7011, 0.6081], ["Nb", 0.2278, 0.5132, 0.5978], ["Zr", 0.8333, 0.3169, 0.2463], ["N", 0.6537, 0.3803, 0.3104], ["O", 0.7424, 0.4489, 0.6002], ["O", 0.3367, 0.6729, 0.9532], ["Zr", 0.2796, 0.2538, 0.1905], ["N", 0.4395, 0.8703, 0.6557], ["O", 0.867, 0.2334, 0.5983], ["Zr", 0.2246, 0.8421, 0.543], ["O", 0.702, 0.99, 0.0389], ["O", 0.9898, 0.4358, 0.1766], ["Zr", 0.6033, 0.1919, 0.3837], ["Nb", 0.5709, 0.9637, 0.5793], ["O", 0.617, 0.7965, 0.5353], ["O", 0.3282, 0.1925, 0.811], ["N", 0.8651, 0.167, 0.1012], ["O", 0.307, 0.3683, 0.5203], ["O", 0.5848, 0.0736, 0.2136], ["Zr", 0.6162, 0.4976, 0.152], ["Zr", 0.7982, 0.2756, 0.9519], ["Zr", 0.9659, 0.6338, 0.6087], ["O", 0.3953, 0.1727, 0.0616], ["Zr", 0.095, 0.4632, 0.3287], ["O", 0.0684, 0.7603, 0.5592], ["O", 0.6727, 0.1331, 0.558], ["N", 0.3016, 0.6723, 0.6508], ["O", 0.7162, 0.9527, 0.6867], ["Zr", 0.7169, 0.5972, 0.8507], ["O", 0.6322, 0.6335, 0.0223], ["O", 0.7604, 0.1663, 0.8163], ["N", 0.9968, 0.6919, 0.2992], ["Zr", 0.9315, 0.7634, 0.9172], ["Zr", 0.3979, 0.273, 0.6515], ["O", 0.1095, 0.1061, 0.8724], ["O", 0.7732, 0.837, 0.1903], ["N", 0.915, 0.9599, 0.9006], ["Nb", 0.3103, 0.8371, 0.0385], ["N", 0.2621, 0.7298, 0.1803], ["N", 0.4764, 0.4582, 0.0186], ["Nb", 0.7449, 0.9665, 0.8549], ["N", 0.0698, 0.4877, 0.5216], ["O", 0.5383, 0.0228, 0.8724], ["Zr", 0.0172, 0.2904, 0.5193], ["N", 0.514, 0.5829, 0.4706], ["O", 0.3703, 0.8333, 0.422], ["O", 0.8653, 0.6549, 0.7585], ["N", 0.9876, 0.3378, 0.9244], ["N", 0.9928, 0.9775, 0.2071], ["N", 0.5416, 0.0163, 0.4221], ["Zr", 0.4441, 0.956, 0.2892], ["N", 0.4581, 0.9147, 0.0771], ["N", 0.2031, 0.9815, 0.6614], ["O", 0.5345, 0.3162, 0.5206], ["O", 0.8204, 0.9131, 0.4014], ["O", 0.8973, 0.4022, 0.3935], ["Zr", 0.4291, 0.4256, 0.397], ["Zr", 0.1562, 0.2914, 0.8378], ["Zr", 0.7052, 0.2952, 0.6751], ["Zr", 0.1133, 0.0796, 0.317], ["N", 0.1374, 0.5629, 0.9536], ["O", 0.2975, 0.867, 0.8673], ["Nb", 0.8295, 0.7362, 0.3335], ["Zr", 0.6374, 0.8024, 0.0822], ["O", 0.2933, 0.4158, 0.7417], ["Nb", 0.5402, 0.0752, 0.0393], ["O", 0.1842, 0.9426, 0.0711], ["Nb", 0.0005, 0.4837, 0.0126], ["O", 0.7611, 0.3979, 0.0907], ["N", 0.7879, 0.159, 0.3428], ["O", 0.739, 0.4144, 0.8363], ["Nb", 0.0658, 0.9715, 0.7646], ["O", 0.5318, 0.3139, 0.7614], ["O", 0.9475, 0.9846, 0.6541], ["Zr", 0.8038, 0.0243, 0.2145], ["N", 0.7327, 0.8014, 0.9031], ["N", 0.0853, 0.7962, 0.8128], ["O", 0.0169, 0.7723, 0.071], ["O", 0.8263, 0.6549, 0.4888], ["O", 0.4464, 0.0971, 0.6327], ["O", 0.1166, 0.2749, 0.6682], ["O", 0.241, 0.4357, 0.2135], ["Zr", 0.0219, 0.0705, 0.0428], ["O", 0.5234, 0.7807, 0.2453], ["O", 0.1281, 0.1714, 0.1422], ["O", 0.2717, 0.5644, 0.4159], ["Zr", 0.4476, 0.3097, 0.929], ["Zr", 0.3098, 0.5257, 0.0663], ["Nb", 0.0892, 0.8069, 0.2205], ["N", 0.7278, 0.6156, 0.2724], ["N", 0.1248, 0.2821, 0.3533], ["O", 0.0152, 0.1065, 0.4655], ["O", 0.4465, 0.5299, 0.2338], ["O", 0.5763, 0.6314, 0.7379], ["O", 0.1116, 0.5677, 0.7255], ["Zr", 0.3666, 0.0009, 0.7691]]}, "run_times": ["r²SCAN and HSE06 on the channel's crystal in our DFT code (8 atoms): 8 s on 16 vCPUs (Intel Xeon).", "melt, quench and vibrations of the glass with PET-MAD, 6 runs (106 atoms): 2,060 to 2,138 s each on 4 vCPUs (AMD EPYC).", "r²SCAN relaxation of the glass in our DFT code, 6 runs (106 atoms): 208 to 1,317 s each on 16 vCPUs (AMD EPYC, Intel Xeon).", "levels of the glass in our DFT code, once with HSE06 and twice with dielectric-dependent PBE0, 6 runs (106 atoms): 224 to 548 s each on 16 vCPUs (AMD EPYC, Intel Xeon).", "melt and quench of the insulator on the channel with PET-MAD, 10 runs (276 atoms): 1,220 to 1,739 s each on 16 vCPUs (AMD EPYC).", "r²SCAN relaxation of the stack in our DFT code, 10 runs (372 atoms): 211 to 527 s each on 16 vCPUs (AMD EPYC, Intel Xeon)."]}